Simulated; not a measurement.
{"formula": "SrLaAgTeSe2", "space_group": "Cmcm", "property": "large polarons", "method": {"name": "r²SCAN+rVV10, by Fröhlich's model and Feynman's solution of it, from the band masses, the Born charges and the vibrations at Γ, with the response to a field in r²SCAN", "program": "dft", "known_error": "In our tests on six simple semiconductors and halides, the electrons' coupling lay within 20% of the value that follows from measurements in five (listed by Devreese, arXiv:cond-mat/0004497) and was half of it in CuCl (whose measured phonon we took from memory), and holes, edges of d or f bands and compounds of Pb, Bi or Po weren't tested."}, "notes": ["Spin–orbit coupling is left out. Where an edge is made of the levels of Te or Se, other than s levels, it can change that carrier's mass severalfold, and the other values change with the mass.", "Masses are in electron masses, at the polar phonons' energy from each band edge, and α is the Fröhlich coupling. The model leaves out short-range forces, which can trap a carrier whatever its α.", "Here k is in the reciprocal vectors of the cell that is given.", "The remaining notes are on the crystal's structure and ground state.", "r²SCAN+rVV10 puts Cu's and Ag's filled d levels too high, so such a compound's gap is typically 0.6 to 1.1 eV too narrow, and can close.", "With spin–orbit coupling a gap in r²SCAN+rVV10 is usually too narrow, so it needn't be nearer the real one than the gap without."], "values": {"electron_frohlich_coupling": 2.55, "electron_polaron_binding_meV": 54, "electron_polaron_mass_m_e": null, "hole_frohlich_coupling": 1.98, "hole_polaron_binding_meV": 41, "hole_polaron_mass_m_e": 0.96, "mean_longitudinal_polar_phonon_meV": 21}, "structure": {"cell": {"a": 4.311, "b": 14.296, "c": 11.625}, "sites": [["Ag", "4c", 0, 0.4795, 0.25], ["Sr", "4c", 0, 0.7777, 0.25], ["La", "4a", 0, 0, 0], ["Te", "4c", 0, 0.1026, 0.25], ["Se", "8f", 0, 0.3639, 0.0729]], "relaxed_in": "r²SCAN+rVV10", "starting_structure": "a calculated one from the Open Quantum Materials Database"}, "ground_state": {"method": "r²SCAN+rVV10", "program": "dft", "energy_above_hull_meV_per_atom": 76, "magnetic_order": "none"}, "notes_on_the_results": {"notes": ["ε∞ is 6.50 and ε₀ is 14.4, and 1/ε∞ − 1/ε₀, as a mean over directions, is 0.0838. The longitudinal polar modes that screen most lie between 19 and 24 meV.", "Electrons, at the zone-boundary point k = (0, 1, 0): the conductivity mass is 0.92, and α uses ⟨√m⟩² = 1.3. Summed over the polar modes, α is 2.55, and with a mean phonon of 20 meV the length √(ħ/2mω) is 11.8 Å. The polaron is bound by 53.8 meV, and its mass is 1.8. With the band's anisotropy, the coupling adds to the polaron's mass, to first order, as α = 3.25 would in a round band. By direction and band, the masses run from about 0.48 to 4.8 or more, so one mass stands for them only roughly. The band is no ellipsoid, and by a rough estimate its warping could change the polaron's mass by over a fifth. So the polaron's mass counts as no value.", "Holes, at Γ: the conductivity mass is 0.53, and α uses ⟨√m⟩² = 0.80. Summed over the polar modes, α is 1.98, and with a mean phonon of 20 meV the length √(ħ/2mω) is 15.3 Å. The polaron is bound by 41.2 meV, and its mass is 0.96. With the band's anisotropy, the coupling adds to the polaron's mass, to first order, as α = 3.00 would in a round band. By direction and band, the masses run from about 0.19 to 7.1 or more, so one mass stands for them only roughly. At 0.44 Å⁻¹ from this edge the band is still within 0.03 eV of it, where even the heaviest fitted mass would put it 0.10 eV away. So the band is flatter along that way than the model takes it to be, or has another valley there, and these carriers' values are rough.", "Each band within 0.12 eV of an edge is calculated out to 0.4 Å⁻¹ from it, and interpolated smoothly between the calculated directions. The conductivity mass is from the carriers' mean squared speed in those bands, by Boltzmann's weights. Their kT is set to two fifths of the phonons' energy, so that a parabolic band's current would be carried at that energy.", "For the coupling and the range of masses, a band is taken as a parabola in each direction, which understates α and the polaron's mass where it flattens further out. Where it doesn't reach the phonons' energy, the parabola is fitted where it comes nearest to that, and is rough. In the coupling, a split-off band counts by its Boltzmann factor at 300 K, or is left out if it's over 0.04 eV away and flat in some direction. A polaron's mass is the conductivity mass times the factor that Feynman's whole solution gives for the ellipsoid that best fits its band."]}, "run_times": {"this_property": ["r²SCAN+rVV10 finite-difference Γ-point phonons with their ground state (12 atoms, 81 k-points): 3.4 min on 16 vCPUs (Intel Xeon).", "r²SCAN DFPT permittivity and Born charges with their ground state (12 atoms, 81 k-points, further k-points of its own for the field's response): 59 s on 16 vCPUs (Intel Xeon).", "r²SCAN+rVV10 single point with band energies, 2 runs (12 atoms, 24 k-points, bands at 56 k-points): 7 to 24 s each on 16 vCPUs.", "Together these used 79 vCPU-minutes."]}}